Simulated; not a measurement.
{"formula": "AgPF6", "space_group": "R-3", "property": "band gap", "method": {"name": "HSE06, without phonons or spin–orbit coupling, but for the values that name the coupling", "program": "dft", "known_error": "In our tests on ten ionic halides to which it gave 4 to 6 eV, HSE06 was 1.1 to 2.6 eV narrower than the measured band gap."}, "notes": ["The change that spin–orbit coupling makes to the gap is from HSE06 made self-consistent with it.", "Coordinates of k are in the reciprocal axes of the conventional cell."], "caution": "The crystal's structure or ground state is in some doubt; see the notes after the results.", "values": {"band_gap_eV": 5.67, "gap_type": "indirect, but nearly direct", "valence_top_at": "zone-boundary point k = (0.5, 0, 0.5)", "conduction_bottom_at": "Γ", "least_direct_gap_eV": 5.7, "least_direct_gap_at": "Γ", "band_gap_with_spin_orbit_eV": 5.57, "least_direct_gap_with_spin_orbit_eV": 5.59}, "structure": {"cell": {"a": 5.048, "c": 13.961}, "sites": [["Ag", "3a", 0, 0, 0], ["P", "3b", 0, 0, 0.5], ["F", "18f", 0.0516, 0.2838, 0.4332]], "relaxed_in": "r²SCAN", "starting_structure": "a calculated one from the Alexandria database"}, "ground_state": {"method": "r²SCAN", "program": "dft", "energy_above_hull_meV_per_atom": 0, "band_gap_eV": 4.01, "magnetic_order": "none"}, "notes_on_the_results": {"notes": ["The remaining notes are on the crystal's structure and ground state.", "Learned potentials relaxed some other structures of this formula and put them higher, and DFT didn't calculate them, so one may still be lower."]}, "run_times": {"this_property": ["HSE06 single point (8 atoms, 4×4×4 k-mesh): 6 s on 16 vCPUs (AMD EPYC).", "r²SCAN+SOC single point with band energies (8 atoms, 4×4×4 k-mesh, with a search for the band edges over many further k-points): 5 s on 16 vCPUs (AMD EPYC).", "HSE06+SOC single point (8 atoms, 4×4×4 k-mesh): 29 s on 16 vCPUs (AMD EPYC).", "Together these used 11 vCPU-minutes."]}}